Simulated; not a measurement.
{"formula": "LaFe3Ga2", "space_group": "P6/mmm", "property": "Bader charges", "method": {"name": "r²SCAN, with Bader's analysis of the density", "program": "our DFT code", "known_error": "In our tests on over 100 crystals, our DFT code's and VASP's mean charges of an element differed by 0.01 e in the median, and by about 0.3 e at most, in perchlorates, where our DFT code's match a calculation with all the electrons."}, "notes": ["Sites are numbered by element in the order of the structure's list, and are given only where an element's atoms differ by 0.05 e or more.", "A Bader charge is not an oxidation state: in a salt it's usually smaller, and in an alloy it also counts how the atoms share the space.", "Our own script averages the atoms' charges, and gives any maximum of the density on a bond between two like atoms of a non-metal or metalloid to those atoms.", "Electrons between the atoms, as in an electride, count as an atom's unless the density has a maximum there.", "The remaining notes are on the crystal's structure and ground state.", "r²SCAN puts the magnetic metals Cr, Fe and Co too low in energy beside many of their compounds, so one that has been made can seem unstable, most of all where that element is among its competing phases.", "r²SCAN can give a metal moments that are too large, or that the real one lacks, and can choose the wrong order."], "values": {"mean_charges_e": {"La": 1.23, "Fe": -0.18, "Ga": -0.34}, "charges_of_unlike_sites_e": {"La1": 1.0, "La2": 1.35, "Fe1": -0.12, "Fe2": -0.21}, "mean_basin_volumes_Å3": {"La": 21.3, "Fe": 14.7, "Ga": 16.9}}, "structure": {"cell": {"a": 9.058, "c": 4.179}, "sites": [["La", "1a", 0, 0, 0], ["La", "2d", "1/3", "2/3", 0.5], ["Fe", "3f", 0.5, 0, 0], ["Fe", "6l", 0.1777, 0.3554, 0], ["Ga", "6k", 0.3104, 0, 0.5]], "relaxed_in": "r²SCAN", "starting_structure": "a guess, made by putting other elements into a known structure and scaling its cell"}, "ground_state": {"method": "r²SCAN", "program": "our DFT code", "energy_above_hull_meV_per_atom": 258, "magnetic_order": "antiferromagnetic"}, "run_times": {"this_property": ["Our DFT code, r²SCAN single point with Bader charges (36 atoms, 6×6×6 k-mesh, spin-polarised): 1.9 min on 16 vCPUs (Intel Xeon)."]}}